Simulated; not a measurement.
{"series": "N in conducting carbides, between the sites", "what_changes": "the host", "about": "These values are gathered from the members' own records, and the series may have further members that aren't given here. A pair of members is compared in the methods that have both. The methods disagree on it if two put it in opposite orders, each by more than any stated margin, and it's otherwise too close to tell if one is within that margin. Signs are counted likewise. A percentage is null where the mean size is within the margin. Agreement between methods doesn't show that they're right.", "quantities": [{"quantity": "the static solution energy from the guest's element, in eV", "methods_and_checks": ["The guest's element is taken as N₂ gas. Calculated in VASP, in an ideal crystal, at r²SCAN's structures, which began from learned potentials' searches. The other methods are single points. We found no sound measurement for this sort of guest and host, so these values are unchecked."], "members": [{"member": "TiC", "note": "In its lowest form the guest has taken a host atom's site, and pushed that atom out. In the lowest interstitial at least one of the host's atoms has left its own site, which may take a high barrier. The values assume that such an atom stays near, though it may go off altogether and leave the guest with a vacancy. By the quicker settings, the guest in the undisturbed crystal lies about 2.7 eV higher, and would have a higher solution energy, a stronger binding to vacancies and perhaps a lower barrier, by up to that much. Its own record lists a doubt.", "r²SCAN": 1.13, "r²SCAN+rVV10": 1.02, "PBEsol": 0.69, "RPBE": 1.41}, {"member": "Ti₂AlC", "r²SCAN": -1.45, "r²SCAN+rVV10": -1.59, "PBEsol": -1.42, "RPBE": -0.81}, {"member": "Ti₃SiC₂", "note": "In its lowest form the guest has taken a host atom's site, and pushed that atom out. In the lowest interstitial at least one of the host's atoms has left its own site, which may take a high barrier. The values assume that such an atom stays near, though it may go off altogether and leave the guest with a vacancy. By the quicker settings, the guest in the undisturbed crystal lies about 0.1 eV higher, and would have a higher solution energy, a stronger binding to vacancies and perhaps a lower barrier, by up to that much. Its own record lists a doubt.", "r²SCAN": -1.09, "r²SCAN+rVV10": -1.19, "PBEsol": -1.08, "RPBE": -0.5}, {"member": "VC", "note": "In its lowest form the guest has taken a host atom's site, and pushed that atom out. Its own record lists a doubt.", "r²SCAN": 2.56, "r²SCAN+rVV10": 2.47, "PBEsol": 2.19, "RPBE": 2.77}, {"member": "V₂AlC", "r²SCAN": -0.79, "r²SCAN+rVV10": -0.91, "PBEsol": -0.82, "RPBE": -0.24}, {"member": "ZrC", "note": "In its lowest form the guest has taken a host atom's site, and pushed that atom out. In the lowest interstitial at least one of the host's atoms has left its own site, which may take a high barrier. The values assume that such an atom stays near, though it may go off altogether and leave the guest with a vacancy. By the quicker settings, the guest in the undisturbed crystal lies about 1.6 eV higher, and would have a higher solution energy, a stronger binding to vacancies and perhaps a lower barrier, by up to that much. Its own record lists a doubt.", "r²SCAN": 1.14, "r²SCAN+rVV10": 1.07, "PBEsol": 1.12, "RPBE": 1.64}, {"member": "NbC", "note": "Its own record lists a doubt.", "r²SCAN": 3.64, "r²SCAN+rVV10": 3.56, "PBEsol": 3.54, "RPBE": 4.06}, {"member": "Mo₂C", "note": "In its lowest form the guest has taken a host atom's site, and pushed that atom out. This crystal has empty places, and in the lowest interstitial at least one of its atoms has left its own site, which may take a high barrier. By the quicker settings, the guest in the undisturbed crystal lies about 0.1 eV higher, and would have a higher solution energy, a stronger binding to vacancies and perhaps a lower barrier, by up to that much. Its own record lists a doubt.", "r²SCAN": 0.63, "r²SCAN+rVV10": 0.49, "PBEsol": 0.34, "RPBE": 1.11}, {"member": "hexagonal MoC", "note": "In its lowest form the guest has taken a host atom's site, and pushed that atom out. In the lowest interstitial at least one of the host's atoms has left its own site, which may take a high barrier. The values assume that such an atom stays near, though it may go off altogether and leave the guest with a vacancy. By the quicker settings, the guest in the undisturbed crystal lies about 2.9 eV higher, and would have a higher solution energy, a stronger binding to vacancies and perhaps a lower barrier, by up to that much. Its own record lists a doubt.", "r²SCAN": 2.13, "r²SCAN+rVV10": 1.97, "PBEsol": 1.67, "RPBE": 2.57}, {"member": "HfC", "note": "In its lowest form the guest has taken a host atom's site, and pushed that atom out. In the lowest interstitial at least one of the host's atoms has left its own site, which may take a high barrier. The values assume that such an atom stays near, though it may go off altogether and leave the guest with a vacancy. By the quicker settings, the guest in the undisturbed crystal lies about 1.7 eV higher, and would have a higher solution energy, a stronger binding to vacancies and perhaps a lower barrier, by up to that much. Its own record lists a doubt.", "r²SCAN": 1.9, "r²SCAN+rVV10": 1.82, "PBEsol": 2.09, "RPBE": 2.37}, {"member": "TaC", "r²SCAN": 3.9, "r²SCAN+rVV10": 3.81, "PBEsol": 3.89, "RPBE": 4.27}, {"member": "Ta₂AlC", "r²SCAN": -1.6, "r²SCAN+rVV10": -1.74, "PBEsol": -1.57, "RPBE": -0.94}, {"member": "Ta₂C", "r²SCAN": -1.17, "r²SCAN+rVV10": -1.33, "PBEsol": -1.65, "RPBE": -0.66}, {"member": "WC", "r²SCAN": 3.87, "r²SCAN+rVV10": 3.81, "PBEsol": 3.73, "RPBE": 4.14}, {"member": "W₂C", "note": "In its lowest form the guest has taken a host atom's site, and pushed that atom out. This crystal has empty places, and in the lowest interstitial at least one of its atoms has left its own site, which may take a high barrier. The values assume that such an atom stays near, though it may go off altogether and leave the guest with a vacancy. By the quicker settings, the guest in the undisturbed crystal lies about 0.2 eV higher, and would have a higher solution energy, a stronger binding to vacancies and perhaps a lower barrier, by up to that much. Its own record lists a doubt.", "r²SCAN": 0.95, "r²SCAN+rVV10": 0.79, "PBEsol": 0.6, "RPBE": 1.43}], "agreement": {"margin": 0.03, "all methods": {"on_each_member's_sign": {"agree": 15, "disagree": 0}, "on_each_pair's_order": {"agree": 99, "disagree": 3, "too_close_to_tell": 3}}, "r²SCAN+rVV10 against r²SCAN": {"on_each_member's_sign": {"agree": 15, "disagree": 0}, "on_each_pair's_order": {"agree": 103, "disagree": 0, "too_close_to_tell": 2}, "mean_difference": -0.113, "mean_absolute_difference_as_percent_of_the_mean_size": 6.1, "mean_absolute_difference_in_changes_between_members_as_percent_of_their_mean_size": 1.8}, "PBEsol against r²SCAN": {"on_each_member's_sign": {"agree": 15, "disagree": 0}, "on_each_pair's_order": {"agree": 100, "disagree": 3, "too_close_to_tell": 2}, "mean_difference": -0.162, "mean_absolute_difference_as_percent_of_the_mean_size": 10.6, "mean_absolute_difference_in_changes_between_members_as_percent_of_their_mean_size": 10.9}, "RPBE against r²SCAN": {"on_each_member's_sign": {"agree": 15, "disagree": 0}, "on_each_pair's_order": {"agree": 102, "disagree": 0, "too_close_to_tell": 3}, "mean_difference": 0.458, "mean_absolute_difference_as_percent_of_the_mean_size": 24.6, "mean_absolute_difference_in_changes_between_members_as_percent_of_their_mean_size": 6.7}}}, {"quantity": "the static migration barrier in the easiest direction, in eV", "methods_and_checks": ["Calculated in VASP, in an ideal crystal, at r²SCAN's structures, which began from learned potentials' searches. The other methods are single points. A check against measurements of B, C, N or O in compounds had too few cases for a verdict."], "members": [{"member": "TiC", "note": "In its lowest form the guest has taken a host atom's site, and pushed that atom out. In the lowest interstitial at least one of the host's atoms has left its own site, which may take a high barrier. The values assume that such an atom stays near, though it may go off altogether and leave the guest with a vacancy. By the quicker settings, the guest in the undisturbed crystal lies about 2.7 eV higher, and would have a higher solution energy, a stronger binding to vacancies and perhaps a lower barrier, by up to that much. With vacancies in equilibrium, r²SCAN has at most about 10^-24 of the guests as interstitials at 400 °C. Its own record lists a doubt.", "r²SCAN": 3.04, "r²SCAN+rVV10": 3.04, "PBEsol": 3.04, "RPBE": 2.89}, {"member": "Ti₂AlC", "note": "With vacancies in equilibrium, r²SCAN has at most about 10^-5 of the guests as interstitials at 400 °C.", "r²SCAN": 1.42, "r²SCAN+rVV10": 1.44, "PBEsol": 1.28, "RPBE": 1.23}, {"member": "Ti₃SiC₂", "note": "In its lowest form the guest has taken a host atom's site, and pushed that atom out. In the lowest interstitial at least one of the host's atoms has left its own site, which may take a high barrier. The values assume that such an atom stays near, though it may go off altogether and leave the guest with a vacancy. By the quicker settings, the guest in the undisturbed crystal lies about 0.1 eV higher, and would have a higher solution energy, a stronger binding to vacancies and perhaps a lower barrier, by up to that much. With vacancies in equilibrium, r²SCAN has at most about 10^-5 of the guests as interstitials at 400 °C. Its own record lists a doubt.", "r²SCAN": 1.96, "r²SCAN+rVV10": 1.94, "PBEsol": 1.81, "RPBE": 1.79}, {"member": "VC", "note": "In its lowest form the guest has taken a host atom's site, and pushed that atom out. With vacancies in equilibrium, r²SCAN has at most about 10^-27 of the guests as interstitials at 400 °C. Its own record lists a doubt.", "r²SCAN": 2.28, "r²SCAN+rVV10": 2.3, "PBEsol": 2.36, "RPBE": 2.19}, {"member": "V₂AlC", "note": "With vacancies in equilibrium, r²SCAN has at most about 10^-3 of the guests as interstitials at 400 °C. Its own record lists a doubt.", "r²SCAN": 2.04, "r²SCAN+rVV10": 2.05, "PBEsol": 1.97, "RPBE": 1.86}, {"member": "ZrC", "note": "In its lowest form the guest has taken a host atom's site, and pushed that atom out. In the lowest interstitial at least one of the host's atoms has left its own site, which may take a high barrier. The values assume that such an atom stays near, though it may go off altogether and leave the guest with a vacancy. By the quicker settings, the guest in the undisturbed crystal lies about 1.6 eV higher, and would have a higher solution energy, a stronger binding to vacancies and perhaps a lower barrier, by up to that much. With vacancies in equilibrium, r²SCAN has at most about 10^-24 of the guests as interstitials at 400 °C. Its own record lists a doubt.", "r²SCAN": 2.41, "r²SCAN+rVV10": 2.37, "PBEsol": 2.12, "RPBE": 2.21}, {"member": "NbC", "note": "With vacancies in equilibrium, r²SCAN has at most about 10^-34 of the guests as interstitials at 400 °C. Its own record lists a doubt.", "r²SCAN": 1.06, "r²SCAN+rVV10": 1.03, "PBEsol": 1.07, "RPBE": 1.02}, {"member": "Mo₂C", "note": "In its lowest form the guest has taken a host atom's site, and pushed that atom out. This crystal has empty places, and in the lowest interstitial at least one of its atoms has left its own site, which may take a high barrier. By the quicker settings, the guest in the undisturbed crystal lies about 0.1 eV higher, and would have a higher solution energy, a stronger binding to vacancies and perhaps a lower barrier, by up to that much. With vacancies in equilibrium, r²SCAN has at most about 10^-7 of the guests as interstitials at 400 °C. Its own record lists a doubt.", "r²SCAN": 1.53, "r²SCAN+rVV10": 1.57, "PBEsol": 1.72, "RPBE": 1.49}, {"member": "hexagonal MoC", "note": "In its lowest form the guest has taken a host atom's site, and pushed that atom out. In the lowest interstitial at least one of the host's atoms has left its own site, which may take a high barrier. The values assume that such an atom stays near, though it may go off altogether and leave the guest with a vacancy. By the quicker settings, the guest in the undisturbed crystal lies about 2.9 eV higher, and would have a higher solution energy, a stronger binding to vacancies and perhaps a lower barrier, by up to that much. With vacancies in equilibrium, r²SCAN has at most about 10^-25 of the guests as interstitials at 400 °C. Its own record lists a doubt.", "r²SCAN": 3.42, "r²SCAN+rVV10": 3.48, "PBEsol": 3.59, "RPBE": 3.18}, {"member": "HfC", "note": "In its lowest form the guest has taken a host atom's site, and pushed that atom out. In the lowest interstitial at least one of the host's atoms has left its own site, which may take a high barrier. The values assume that such an atom stays near, though it may go off altogether and leave the guest with a vacancy. By the quicker settings, the guest in the undisturbed crystal lies about 1.7 eV higher, and would have a higher solution energy, a stronger binding to vacancies and perhaps a lower barrier, by up to that much. With vacancies in equilibrium, r²SCAN has at most about 10^-29 of the guests as interstitials at 400 °C. Its own record lists a doubt.", "r²SCAN": 2.23, "r²SCAN+rVV10": 2.19, "PBEsol": 1.72, "RPBE": 2.03}, {"member": "TaC", "note": "With vacancies in equilibrium, r²SCAN has at most about 10^-35 of the guests as interstitials at 400 °C.", "r²SCAN": 1.09, "r²SCAN+rVV10": 1.07, "PBEsol": 0.98, "RPBE": 1.04}, {"member": "Ta₂AlC", "note": "Its own record lists a doubt.", "r²SCAN": 2.78, "r²SCAN+rVV10": 2.8, "PBEsol": 2.62, "RPBE": 2.51}, {"member": "Ta₂C", "note": "Its own record lists a doubt.", "r²SCAN": 2.52, "r²SCAN+rVV10": 2.6, "PBEsol": 2.72, "RPBE": 2.33}, {"member": "WC", "note": "With vacancies in equilibrium, r²SCAN has at most about 10^-38 of the guests as interstitials at 400 °C. Its own record lists a doubt.", "r²SCAN": 2.54, "r²SCAN+rVV10": 2.49, "PBEsol": 2.4, "RPBE": 2.44}, {"member": "W₂C", "note": "In its lowest form the guest has taken a host atom's site, and pushed that atom out. This crystal has empty places, and in the lowest interstitial at least one of its atoms has left its own site, which may take a high barrier. The values assume that such an atom stays near, though it may go off altogether and leave the guest with a vacancy. By the quicker settings, the guest in the undisturbed crystal lies about 0.2 eV higher, and would have a higher solution energy, a stronger binding to vacancies and perhaps a lower barrier, by up to that much. With vacancies in equilibrium, r²SCAN has at most about 10^-7 of the guests as interstitials at 400 °C. Its own record lists a doubt.", "r²SCAN": 0.99, "r²SCAN+rVV10": 1.03, "PBEsol": 1.28, "RPBE": 0.99}], "agreement": {"margin": 0.03, "all methods": {"on_each_member's_sign": {"agree": 15, "disagree": 0}, "on_each_pair's_order": {"agree": 95, "disagree": 8, "too_close_to_tell": 2}}, "r²SCAN+rVV10 against r²SCAN": {"on_each_member's_sign": {"agree": 15, "disagree": 0}, "on_each_pair's_order": {"agree": 102, "disagree": 0, "too_close_to_tell": 3}, "mean_difference": 0.006, "mean_absolute_difference_as_percent_of_the_mean_size": 1.6, "mean_absolute_difference_in_changes_between_members_as_percent_of_their_mean_size": 5.2}, "PBEsol against r²SCAN": {"on_each_member's_sign": {"agree": 15, "disagree": 0}, "on_each_pair's_order": {"agree": 95, "disagree": 6, "too_close_to_tell": 4}, "mean_difference": -0.042, "mean_absolute_difference_as_percent_of_the_mean_size": 8.0, "mean_absolute_difference_in_changes_between_members_as_percent_of_their_mean_size": 27.5}, "RPBE against r²SCAN": {"on_each_member's_sign": {"agree": 15, "disagree": 0}, "on_each_pair's_order": {"agree": 101, "disagree": 0, "too_close_to_tell": 4}, "mean_difference": -0.141, "mean_absolute_difference_as_percent_of_the_mean_size": 6.7, "mean_absolute_difference_in_changes_between_members_as_percent_of_their_mean_size": 10.9}}}, {"quantity": "log₁₀ of a lone interstitial's diffusivity in m²/s, in the fastest direction at 400 °C, by transition-state theory with the guest's own vibrations", "methods_and_checks": ["Calculated in VASP, in an ideal crystal, at r²SCAN's structures, which began from learned potentials' searches. The other methods are single points. A check against measurements of B, C, N or O in compounds had too few cases for a verdict."], "members": [{"member": "TiC", "note": "In its lowest form the guest has taken a host atom's site, and pushed that atom out. In the lowest interstitial at least one of the host's atoms has left its own site, which may take a high barrier. The values assume that such an atom stays near, though it may go off altogether and leave the guest with a vacancy. By the quicker settings, the guest in the undisturbed crystal lies about 2.7 eV higher, and would have a higher solution energy, a stronger binding to vacancies and perhaps a lower barrier, by up to that much. With vacancies in equilibrium, r²SCAN has at most about 10^-24 of the guests as interstitials at 400 °C. Its own record lists a doubt.", "r²SCAN": -30.3, "r²SCAN+rVV10": -30.4, "PBEsol": -30.4, "RPBE": -29.3}, {"member": "Ti₂AlC", "note": "With vacancies in equilibrium, r²SCAN has at most about 10^-5 of the guests as interstitials at 400 °C.", "r²SCAN": -16.2, "r²SCAN+rVV10": -16.3, "PBEsol": -15.2, "RPBE": -14.8}, {"member": "Ti₃SiC₂", "note": "In its lowest form the guest has taken a host atom's site, and pushed that atom out. In the lowest interstitial at least one of the host's atoms has left its own site, which may take a high barrier. The values assume that such an atom stays near, though it may go off altogether and leave the guest with a vacancy. By the quicker settings, the guest in the undisturbed crystal lies about 0.1 eV higher, and would have a higher solution energy, a stronger binding to vacancies and perhaps a lower barrier, by up to that much. With vacancies in equilibrium, r²SCAN has at most about 10^-5 of the guests as interstitials at 400 °C. Its own record lists a doubt.", "r²SCAN": -21.1, "r²SCAN+rVV10": -20.9, "PBEsol": -19.9, "RPBE": -19.8}, {"member": "VC", "note": "In its lowest form the guest has taken a host atom's site, and pushed that atom out. With vacancies in equilibrium, r²SCAN has at most about 10^-27 of the guests as interstitials at 400 °C. Its own record lists a doubt.", "r²SCAN": -24.4, "r²SCAN+rVV10": -24.6, "PBEsol": -24.9, "RPBE": -23.7}, {"member": "V₂AlC", "note": "With vacancies in equilibrium, r²SCAN has at most about 10^-3 of the guests as interstitials at 400 °C. Its own record lists a doubt.", "r²SCAN": -21.1, "r²SCAN+rVV10": -21.2, "PBEsol": -20.6, "RPBE": -19.8}, {"member": "ZrC", "note": "In its lowest form the guest has taken a host atom's site, and pushed that atom out. In the lowest interstitial at least one of the host's atoms has left its own site, which may take a high barrier. The values assume that such an atom stays near, though it may go off altogether and leave the guest with a vacancy. By the quicker settings, the guest in the undisturbed crystal lies about 1.6 eV higher, and would have a higher solution energy, a stronger binding to vacancies and perhaps a lower barrier, by up to that much. With vacancies in equilibrium, r²SCAN has at most about 10^-24 of the guests as interstitials at 400 °C. Its own record lists a doubt.", "r²SCAN": -25.7, "r²SCAN+rVV10": -25.4, "PBEsol": -23.5, "RPBE": -24.3}, {"member": "NbC", "note": "With vacancies in equilibrium, r²SCAN has at most about 10^-34 of the guests as interstitials at 400 °C. Its own record lists a doubt.", "r²SCAN": -15.2, "r²SCAN+rVV10": -15.0, "PBEsol": -15.7, "RPBE": -15.2}, {"member": "Mo₂C", "note": "In its lowest form the guest has taken a host atom's site, and pushed that atom out. This crystal has empty places, and in the lowest interstitial at least one of its atoms has left its own site, which may take a high barrier. By the quicker settings, the guest in the undisturbed crystal lies about 0.1 eV higher, and would have a higher solution energy, a stronger binding to vacancies and perhaps a lower barrier, by up to that much. With vacancies in equilibrium, r²SCAN has at most about 10^-7 of the guests as interstitials at 400 °C. Its own record lists a doubt.", "r²SCAN": -17.8, "r²SCAN+rVV10": -18.1, "PBEsol": -19.2, "RPBE": -17.5}, {"member": "hexagonal MoC", "note": "In its lowest form the guest has taken a host atom's site, and pushed that atom out. In the lowest interstitial at least one of the host's atoms has left its own site, which may take a high barrier. The values assume that such an atom stays near, though it may go off altogether and leave the guest with a vacancy. By the quicker settings, the guest in the undisturbed crystal lies about 2.9 eV higher, and would have a higher solution energy, a stronger binding to vacancies and perhaps a lower barrier, by up to that much. With vacancies in equilibrium, r²SCAN has at most about 10^-25 of the guests as interstitials at 400 °C. Its own record lists a doubt.", "r²SCAN": -32.2, "r²SCAN+rVV10": -32.6, "PBEsol": -33.5, "RPBE": -30.4}, {"member": "HfC", "note": "In its lowest form the guest has taken a host atom's site, and pushed that atom out. In the lowest interstitial at least one of the host's atoms has left its own site, which may take a high barrier. The values assume that such an atom stays near, though it may go off altogether and leave the guest with a vacancy. By the quicker settings, the guest in the undisturbed crystal lies about 1.7 eV higher, and would have a higher solution energy, a stronger binding to vacancies and perhaps a lower barrier, by up to that much. With vacancies in equilibrium, r²SCAN has at most about 10^-29 of the guests as interstitials at 400 °C. Its own record lists a doubt.", "r²SCAN": -24.4, "r²SCAN+rVV10": -24.1, "PBEsol": -20.5, "RPBE": -22.9}, {"member": "TaC", "note": "With vacancies in equilibrium, r²SCAN has at most about 10^-35 of the guests as interstitials at 400 °C.", "r²SCAN": -14.7, "r²SCAN+rVV10": -14.5, "PBEsol": -13.8, "RPBE": -14.3}, {"member": "Ta₂AlC", "note": "Its own record lists a doubt.", "r²SCAN": -26.6, "r²SCAN+rVV10": -26.7, "PBEsol": -25.4, "RPBE": -24.6}, {"member": "Ta₂C", "note": "Its own record lists a doubt.", "r²SCAN": -25.0, "r²SCAN+rVV10": -25.5, "PBEsol": -26.5, "RPBE": -23.6}, {"member": "WC", "note": "With vacancies in equilibrium, r²SCAN has at most about 10^-38 of the guests as interstitials at 400 °C. Its own record lists a doubt.", "r²SCAN": -24.2, "r²SCAN+rVV10": -23.9, "PBEsol": -23.2, "RPBE": -23.5}, {"member": "W₂C", "note": "In its lowest form the guest has taken a host atom's site, and pushed that atom out. This crystal has empty places, and in the lowest interstitial at least one of its atoms has left its own site, which may take a high barrier. The values assume that such an atom stays near, though it may go off altogether and leave the guest with a vacancy. By the quicker settings, the guest in the undisturbed crystal lies about 0.2 eV higher, and would have a higher solution energy, a stronger binding to vacancies and perhaps a lower barrier, by up to that much. With vacancies in equilibrium, r²SCAN has at most about 10^-7 of the guests as interstitials at 400 °C. Its own record lists a doubt.", "r²SCAN": -14.6, "r²SCAN+rVV10": -14.9, "PBEsol": -16.6, "RPBE": -14.5}], "agreement": {"margin": 0.3, "all methods": {"on_each_member's_sign": {"agree": 15, "disagree": 0}, "on_each_pair's_order": {"agree": 89, "disagree": 6, "too_close_to_tell": 10}}, "r²SCAN+rVV10 against r²SCAN": {"on_each_member's_sign": {"agree": 15, "disagree": 0}, "on_each_pair's_order": {"agree": 98, "disagree": 0, "too_close_to_tell": 7}, "mean_difference": -0.04, "mean_absolute_difference_as_percent_of_the_mean_size": 1.1, "mean_absolute_difference_in_changes_between_members_as_percent_of_their_mean_size": 4.8}, "PBEsol against r²SCAN": {"on_each_member's_sign": {"agree": 15, "disagree": 0}, "on_each_pair's_order": {"agree": 92, "disagree": 6, "too_close_to_tell": 7}, "mean_difference": 0.307, "mean_absolute_difference_as_percent_of_the_mean_size": 5.8, "mean_absolute_difference_in_changes_between_members_as_percent_of_their_mean_size": 27.7}, "RPBE against r²SCAN": {"on_each_member's_sign": {"agree": 15, "disagree": 0}, "on_each_pair's_order": {"agree": 95, "disagree": 1, "too_close_to_tell": 9}, "mean_difference": 1.02, "mean_absolute_difference_as_percent_of_the_mean_size": 4.6, "mean_absolute_difference_in_changes_between_members_as_percent_of_their_mean_size": 11.1}}}]}